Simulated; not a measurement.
{"material": "amorphous Ti₀.₆Mg₀.₄O₁.₆ on 4H-SiC", "family": "amorphous insulators on GaN and silicon carbide", "design": {"channel": "4H-SiC", "host": "Ti", "guest": "Mg", "share": 0.4, "nitrogen": 0}, "what": "band alignment of amorphous Ti₀.₆Mg₀.₄O₁.₆ on 4H-SiC(0001)", "method": "The line-up is the mean of 10 stacks in r²SCAN, and the insulator's edges are the median of 6 vibrating cells in dielectric-dependent PBE0. All were quenched with the learned potential PET-MAD. The channel's edges are HSE06's, with spin–orbit coupling. The code is our DFT code, but for the channel's lattice and spin–orbit shift and the permittivity, which are VASP's. The interfaces are abrupt, with no interlayer. A stack has a gap if r²SCAN gives it over 0.3 eV at its one k-point. The others are averaged in, and the barriers are unsound if they are the majority. The optical permittivity is from r²SCAN in VASP.", "check_against_measurements": {"summary": "Barriers for holes were compared with 18 photoemission values from three groups, mostly of simple oxides on GaN. A change of insulator within one group's values was 0.63 eV off, against 1.03 eV for predicting no change, but among the metal oxides alone it was hardly better than predicting no change. Barriers for electrons failed the same check (1.6 eV off, no better than no change), and oxynitrides, the interface's own dipole and the other properties are unchecked.", "properties": {"barrier for holes": {"bar": "missed, with an error in a change of 0.63 eV, where 0.5 was allowed and predicting no change gives 1.03", "least_change_taken_as_resolved": "0.65 eV"}}, "failed": {"barrier for electrons": "an error in a change of 1.63 eV, against a bar of 0.50 and 1.60 for predicting no change"}}, "known_limit": "Against 12 measured cases on GaN and SiC, ten of this method's conduction edges were within about 0.8 eV, as often high as low. MgO's was about 3 eV too low, and that of an oxide of Al and Ti 1.5 eV too high. So a change in the barrier for electrons between insulators was no better than predicting none.", "caveats": ["By our own rule, a cell is partly crystallised if its cations' strongest Bragg peak is over half a perfect crystal's. Glassy ones have 0.15 to 0.4 of it, and some lie between.", "The hybrid's gaps of these glasses can miss those of real films by about 2 eV either way. Silica's is 9.9 eV against a measured 8.9 (Afanas'ev and Stesmans, 2000), and MgO's barriers on GaN are 2.3 eV for holes and 0.1 for electrons, against a measured 1.2 and 2.8 (Supardan and colleagues, 2019)."], "percent_of_stacks_with_a_gap": 100.0, "channel_gap_ev": 3.137, "values": {"electron_barrier_ev": -0.08, "hole_barrier_ev": 2.125, "insulator_gap_ev": 5.182, "density_g_cm3": 3.308, "optical_permittivity": 4.032}, "standard_errors_of_sampling": {"electron_barrier_ev": 0.065, "hole_barrier_ev": 0.06, "insulator_gap_ev": 0.082, "density_g_cm3": 0.047, "optical_permittivity": 0.048}, "partly_crystallised_but_counted_with_the_rest": {"stacks": "0 of 10", "cells_of_the_glass": "0 of 6"}, "definitions": "The barrier for holes is the channel's valence edge less the insulator's, and that for electrons is the insulator's conduction edge less the channel's. By our own rule, the glass's valence edge passes over one filled level for every 20 anions, which in oxides usually puts it 0.2 to 0.7 eV under the highest, and with nitrogen can put it further. Its conduction edge passes over up to as many empty levels that are spread over fewer than ten atoms.", "run_times": ["r²SCAN and HSE06 on the channel's crystal in our DFT code (8 atoms): 8 s on 16 vCPUs (Intel Xeon).", "melt, quench and vibrations of the glass with PET-MAD, 6 runs (112 atoms): 1,407 to 3,600 s each on 4 vCPUs (AMD EPYC, Intel Xeon).", "r²SCAN relaxation of the glass in our DFT code, 6 runs (112 atoms): 219 to 742 s each on 16 vCPUs (AMD EPYC, Intel Xeon).", "levels of the glass in our DFT code, once with HSE06 and twice with dielectric-dependent PBE0, 6 runs (112 atoms): 302 to 437 s each on 16 vCPUs (AMD EPYC).", "melt and quench of the insulator on the channel with PET-MAD, 10 runs (284 atoms): 1,394 to 3,606 s each on 16 vCPUs (AMD EPYC).", "r²SCAN relaxation of the stack in our DFT code, 10 runs (380 atoms): 196 to 665 s each on 16 vCPUs (AMD EPYC, Intel Xeon)."]}